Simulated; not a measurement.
{"formula": "In2Te5", "space_group": "I4/m", "property": "spin–orbit splittings at the band edges", "method": {"name": "r²SCAN with spin–orbit coupling", "program": "dft", "known_error": "In our tests on 11 semiconductors with no atom heavier than tellurium, r²SCAN's split-off energies were typically 5% under the measured ones (in Carrier and Wei, arXiv:cond-mat/0403409), while its gaps are usually too narrow, and its spin splittings have had only one test against measurement (Sakano et al., arXiv:1205.3005)."}, "notes": ["The bands, and so the gap, were made self-consistent with spin–orbit coupling, with no atom moved.", "The crystal has an inversion, which with time reversal keeps every level twofold, so no band's spins are split.", "Coordinates of k are in the reciprocal axes of the conventional cell.", "The remaining notes are on the crystal's structure and ground state.", "The gap in r²SCAN+rVV10 is typically 20 to 30% too narrow, by our tests."], "structure": {"cell": {"a": 8.105, "c": 7.352}, "sites": [["In", "4d", 0, 0.5, 0.25], ["Te", "2a", 0, 0, 0], ["Te", "8h", 0.1947, 0.3201, 0]], "relaxed_in": "r²SCAN+rVV10", "starting_structure": "a calculated one from the Alexandria database"}, "values": {"r²SCAN_gap_without_the_coupling_eV": 1.22, "r²SCAN_gap_with_the_coupling_eV": 1.16, "valence_top_at": "near k = (0.5, 0.5, 0.21)", "conduction_bottom_at": "near k = (0, 0, 0.54)", "valence_spin_splitting_meV": 0, "valence_spin_splitting_coefficient_α_eV_Å": 0, "conduction_spin_splitting_meV": 0, "conduction_spin_splitting_coefficient_α_eV_Å": 0}, "ground_state": {"method": "r²SCAN+rVV10", "program": "dft", "energy_above_hull_meV_per_atom": 0, "magnetic_order": "none"}, "notes_on_the_results": {"notes": ["Without the coupling, neither edge is a threefold level that lies clear of the other bands, so no split-off energy is given."]}, "run_times": {"this_property": ["r²SCAN single point, 2 runs (7 atoms): 9 s (45 k-points) and 20 s (192 k-points) on 4 vCPUs (AMD EPYC).", "r²SCAN single point with band energies, 4 runs (7 atoms, 45 k-points): from 11 s (bands at 17 k-points) to 25 s (bands at 68 k-points) on 4 vCPUs (AMD EPYC), summing to 69 s.", "r²SCAN+SOC single point with band energies (7 atoms, 45 k-points, with a search for the band edges over many further k-points): 13 s on 16 vCPUs (AMD EPYC).", "Together these used 10 vCPU-minutes."]}}